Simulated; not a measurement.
{"formula": "Rb3Pu2HfS6", "space_group": "C2/m", "property": "magnetic ground state among collinear orders", "method": {"name": "r²SCAN+rVV10", "program": "dft", "known_error": "On compounds of Ce, Yb and the actinides in our tests, it told rightly whether a magnet has a net moment or is an antiferromagnet in 29 of 41, and gave moments to 30 of 43 that have no magnetic order."}, "notes": ["The moments are spins alone, and a site's is that within a sphere whose radius is about 0.4 of its atom's shortest bond.", "A label such as S1 counts that element's sites, in the structure's order.", "The values with spin–orbit coupling rest on a further run, with no atom moved and the spins started along c. All the others leave it out. A small change in an actinide's spin doesn't show that the coupling matters little.", "The polarisation is averaged over about 0.1 eV.", "A partly filled 5f shell has several states in r²SCAN, and a calculation can end in one that is up to 0.1 eV per atom above the lowest, with another gap and another ranking of the magnetic orders. In our tests, r²SCAN's volumes for metals with moments on plutonium ran from 6% too small to 10% too large.", "The moments on plutonium are the spins alone, without the orbital moment, which opposes the spin and is usually as large or larger. The real moments on plutonium, and their order, may be quite different, and in many such metals they vanish. With five 5f electrons plutonium's real moment is about 1 μB at most, and with six it is zero, so a larger spin here doesn't mean a larger real moment.", "r²SCAN+rVV10 can give a metal moments that are too large, or that the real one lacks, and can choose the wrong order."], "caution": "Some of these results are doubtful; see the notes after them.", "values": {"magnetic_order": "ferromagnetic", "kind_of_order_is_decided_in_this_method": false, "net_moment_μB_per_formula_unit": 11.0, "magnetisation_T": 0.4, "site_moments_μB": {"Pu": 4.94, "Hf": 0.12, "S1": -0.04, "S2": -0.03}, "spin_polarisation_at_fermi_level_percent": 100, "whole_band_gap_of_the_insulating_spin_eV": 2.83, "with_spin_orbit": {"sizes_of_spin_moments_μB": {"Pu": 4.73}, "net_spin_moment_μB_per_formula_unit": 10.67}, "without_it_on_the_same_k_points": {"sizes_of_spin_moments_μB": {"Pu": 4.94}, "net_spin_moment_μB_per_formula_unit": 11.0}, "list_of_orders": [{"order": "parallel spins", "energy_meV_per_magnetic_atom": 0}, {"order": "spins opposed in none of the Pu–Pu pairs at 4.04 Å and all at 7.92 Å", "energy_meV_per_magnetic_atom": 0.4}, {"order": "spins opposed in 1/3 of the Pu–Pu pairs at 4.04 Å and all at 7.92 Å", "energy_meV_per_magnetic_atom": 23}, {"order": "spins opposed in 2/3 of the Pu–Pu pairs at 4.04 Å and half at 7.92 Å", "energy_meV_per_magnetic_atom": 27}, {"order": "spins opposed in all of the Pu–Pu pairs at 4.04 Å and all at 7.92 Å", "energy_meV_per_magnetic_atom": 49}]}, "structure": {"cell": {"a": 6.959, "b": 12.165, "c": 7.929, "beta": 107.25}, "sites": [["Rb", "2a", 0, 0, 0], ["Rb", "4g", 0, 0.3282, 0], ["Pu", "4h", 0, 0.166, 0.5], ["Hf", "2d", 0, 0.5, 0.5], ["S", "4i", 0.2554, 0, 0.6943], ["S", "8j", 0.2177, 0.3462, 0.6917]], "relaxed_in": "r²SCAN+rVV10", "starting_structure": "a calculated one from the Alexandria database"}, "ground_state": {"method": "r²SCAN+rVV10", "program": "dft", "energy_above_hull_meV_per_atom": 17}, "notes_on_the_results": {"notes": ["By their coarse meshes of k-points, the list's energies can be several meV off.", "The magnetic order is undecided, since the lowest states are too close to rank with confidence. One of them has opposed spins and no net moment, and the values are for another.", "This is the lowest state found from 11 collinear starts. The list's distances and energies, per Pu, are from rougher runs with fewer k-points, on the structure relaxed from parallel spins. With the full k-points, and relaxed only where that promised a gain, the best other state lies 0.5 meV per Pu higher. The list leaves out further states, from +30 up.", "It is a half-metal, with its gap in the minority spin. DFT can miss strong correlation in the 5f bands of plutonium, so the real states at the Fermi level may be quite different."]}}